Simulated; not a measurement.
{"formula": "CoPdO2", "space_group": "R-3m", "property": "the elastic constants, and the bulk, shear and Young's moduli", "method": {"name": "small strains, starting from the crystal as relaxed in PBE+U (U = 3.32 eV on Co)", "program": "our DFT code", "run_in": "PBE+U", "as_run": ["Our DFT code strained the relaxed crystal, in PBE+U."], "by_quantity": ["bulk modulus: PBE+U, Hill's mean"], "in_general": "The cell is strained slightly along each independent direction, its atoms are relaxed, and the elastic constants are read from the stresses, in the ground state's own method and magnetic order. The moduli are Hill's means for a dense polycrystal at 0 K. They say how a perfect crystal gives at first, and nothing of when it yields or breaks. Our DFT code, VASP or ABINIT gives the forces and stresses, and our own scripts fit the constants to them. Outside our DFT code they also relax the atoms, and they correct VASP's stress for its cutoff."}, "notes": ["Our DFT code strained the relaxed crystal, in PBE+U."], "structure": {"cell": {"a": 2.866, "c": 17.835}, "sites": [["Co", "3a", 0, 0, 0], ["Pd", "3b", 0, 0, 0.5], ["O", "6c", 0, 0, 0.3877]], "relaxed_in": "PBE+U (U = 3.32 eV on Co)", "starting_structure": "a calculated one from the Materials Project"}, "values": {"bulk_modulus_in_GPa": 202, "shear_modulus_in_GPa": 90, "Young's_modulus_in_GPa": 234}, "notes_on_the_results": {"notes": ["Elastic constants in GPa (atoms relaxed under strains of about 2%, x along a and y in the plane of a and b): C₁₁ = 308, C₁₂ = 112, C₁₃ = 124, C₃₃ = 544, C₄₄ = 59.6, C₁₄ = −5.1.", "A polycrystal, by Hill's mean: bulk modulus 202 GPa, shear modulus 89.7 GPa, Young's modulus 234 GPa, Poisson's ratio 0.31."]}, "run_times": {"this_calculation": ["Our DFT code, PBE+U relaxation in a fixed cell for the elastic constants, 4 runs (4 atoms, 26×26×26 k-mesh): from 74 s (3 steps) to 2.6 min (5 steps) on 16 vCPUs, summing to 7.4 min."]}}